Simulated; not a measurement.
{"formula": "SnAs2Te4", "space_group": "R-3m", "property": "phonon spectrum", "method": {"name": "harmonic phonons by finite displacements in r²SCAN+rVV10", "program": "Our DFT code for the forces and phonopy 4.13 for the interpolation, with our own scripts for the force constants and sums", "known_error": "In our tests of r²SCAN, 11 of 136 crystals with a measured structure had an imaginary mode, and in 7 crystals whose lowest mode was at 20i to 73i cm⁻¹, VASP's lay within 9 cm⁻¹ of it."}, "notes": ["The force constants are from frozen waves at 4 distinct wavevectors, on a superlattice that is at least 8 Å across.", "The LO–TO splitting is from Born charges and ε∞ found by perturbation theory in our DFT code with r²SCAN.", "The zone's boundary is listed only where a wave doubles the cell.", "The dispersion's lines are in the reciprocal axes of the conventional cell, and run from Γ up to the wave that doubles the primitive cell. A point with * is interpolated, which is least sure for the lowest branches, and can make a real mode imaginary. At ζ = 0 the longitudinal modes have their shift for that direction. On a superlattice under 10 Å across, a low mode with * can be off by half or more, as one was in our test of HfVGe.", "A negative frequency is an imaginary one.", "Wavevectors q are in the reciprocal axes of the conventional cell.", "The values leave out spin–orbit coupling.", "The remaining notes are on the crystal's structure and ground state.", "The ground state's two gaps alone don't show whether spin–orbit coupling has inverted the bands.", "With spin–orbit coupling a gap in r²SCAN+rVV10 is usually too narrow, unless the bands are inverted, so it needn't be nearer the real one than the gap without."], "caution": "Some of these results are doubtful; see the notes after them.", "structure": {"cell": {"a": 4.167, "c": 40.628}, "sites": [["Sn", "3a", 0, 0, 0], ["As", "6c", 0, 0, 0.4265], ["Te", "6c", 0, 0, 0.1304], ["Te", "6c", 0, 0, 0.2852]], "relaxed_in": "r²SCAN+rVV10", "starting_structure": "a calculated one from the Alexandria database"}, "values": {"has_imaginary_modes": true, "most_imaginary_frequency_cm-1": -51, "most_imaginary_at": "Γ", "highest_frequency_cm-1": 188, "optical_frequencies_at_gamma_cm-1": [-51, -51, 35, 35, 55, 67, 67, 88, 104, 104, 113, 113, 113, 113, 116, 116, 178, 188], "frequencies_at_zone_boundary_cm-1": {"q = (0, 1/2, 1)": [-12, 33, 59, 60, 64, 64, 69, 72, 82, 84, 86, 90, 98, 104, 105, 109, 110, 116, 120, 163, 163], "q = (0, 0, 3/2)": [2, 2, 20, 31, 31, 48, 57, 57, 69, 69, 92, 98, 98, 106, 106, 115, 115, 116, 142, 183, 188], "q = (1/2, 0, 1/2)": [9, 18, 57, 62, 68, 69, 73, 76, 81, 81, 85, 94, 96, 100, 105, 109, 110, 116, 119, 162, 164]}, "dispersion_cm-1": {"(ζ, 0, 0)": {"ζ = 0": [-51, 0, 0, 0, 35, 35, 55, 67, 67, 88, 104, 104, 111, 113, 113, 113, 116, 116, 142, 178, 188], "ζ = 3/8*": [33, 39, 57, 59, 65, 70, 73, 73, 82, 84, 84, 95, 102, 103, 104, 107, 110, 117, 123, 162, 164], "ζ = 3/4*": [39, 47, 52, 54, 60, 67, 72, 74, 77, 84, 93, 99, 100, 100, 103, 106, 116, 141, 145, 158, 169], "ζ = 9/8*": [27, 30, 38, 39, 49, 52, 52, 68, 71, 88, 98, 102, 104, 105, 108, 111, 118, 126, 159, 173, 177], "ζ = 3/2": [-12, 33, 59, 60, 64, 64, 69, 72, 82, 84, 86, 90, 98, 104, 105, 109, 110, 116, 120, 163, 163]}, "(ζ, ζ, 0)": {"ζ = 0": [-51, 0, 0, 0, 35, 35, 55, 67, 67, 88, 104, 104, 111, 113, 113, 113, 116, 116, 142, 178, 188], "ζ = 1/6*": [41, 44, 54, 59, 63, 65, 75, 76, 80, 82, 90, 94, 97, 103, 103, 105, 115, 143, 144, 152, 154], "ζ = 1/4*": [51, 52, 62, 62, 68, 74, 74, 79, 82, 86, 90, 95, 98, 101, 103, 108, 110, 123, 127, 138, 144], "ζ = 1/3*": [56, 56, 59, 64, 69, 76, 77, 87, 88, 91, 96, 99, 101, 103, 105, 110, 111, 117, 117, 121, 127], "ζ = 1/2": [-12, 33, 59, 60, 64, 64, 69, 72, 82, 84, 86, 90, 98, 104, 105, 109, 110, 116, 120, 163, 163]}, "(0, 0, ζ)": {"ζ = 0": [-51, -51, 0, 0, 0, 35, 35, 55, 67, 67, 91, 104, 104, 113, 113, 113, 113, 116, 138, 180, 188], "ζ = 3/8*": [-44, -44, 7, 7, 7, 34, 34, 54, 68, 68, 91, 104, 104, 112, 112, 114, 114, 116, 138, 181, 188], "ζ = 3/4*": [-22, -22, 13, 20, 20, 33, 33, 52, 68, 68, 91, 103, 103, 109, 109, 114, 114, 116, 140, 181, 188], "ζ = 9/8*": [-7, -7, 18, 32, 32, 47, 47, 49, 69, 69, 92, 100, 100, 106, 106, 115, 115, 116, 141, 182, 188], "ζ = 3/2": [2, 2, 20, 31, 31, 48, 57, 57, 69, 69, 92, 98, 98, 106, 106, 115, 115, 116, 142, 183, 188]}}, "density_of_states": {"bin_width_cm-1": 10, "percent_of_modes": [0, 0, 1, 3, 5, 7, 12, 10, 11, 9, 17, 8, 2, 2, 3, 4, 3, 1, 0], "percent_imaginary": 0.2}, "mean_frequency_cm-1": null, "zero_point_energy_meV_per_atom": null, "vibrational_entropy_J_per_K_mol_atoms": null, "isochoric_heat_capacity_J_per_K_mol_atoms": null}, "ground_state": {"method": "r²SCAN+rVV10", "program": "our DFT code", "energy_above_hull_meV_per_atom": 30, "magnetic_order": "none"}, "notes_on_the_results": {"notes": ["There are imaginary modes at 2 of the 4 wavevectors that were calculated. The lowest calculated mode is 51i cm⁻¹ at Γ. It has 63% of its kinetic energy on As and 31% on Te, and moves the atoms mostly perpendicular to c. As moves furthest. So the crystal would distort at 0 K, unless zero-point motion prevents it. Heat can make such a structure stable, which harmonic phonons can't show.", "The optical frequencies at Γ are without the shift of the longitudinal modes, which takes none above the highest.", "The sums over the modes don't count as values, since they need every mode to be real. With every imaginary mode, which is 0.2% of all, taken as a real one of the same size, the sums over the zone give a mean frequency of 91 cm⁻¹, a zero-point energy of 17.0 meV per atom, and at 298 K an entropy of 47.6 and a heat capacity of 24.5 J/(K·mol of atoms).", "The remaining notes are on the crystal's structure and ground state.", "In r²SCAN+rVV10, a gap as narrow as this crystal's is often half the real one, or less."]}, "run_times": {"this_property": ["Our DFT code, r²SCAN+rVV10 single point (7 atoms, 392 k-points): 16 s on 4 vCPUs (AMD EPYC).", "Our DFT code, r²SCAN+rVV10 single point, 28 runs: from 16 s (7 atoms, 392 k-points) to 51 s (14 atoms, 196 k-points) on 16 vCPUs, summing to 15 min.", "Our DFT code, r²SCAN DFPT permittivity and Born charges with their ground state (7 atoms, 196 k-points, 1,323-point k-mesh for the density and further k-points of its own for the field's response): 6.8 min on 16 vCPUs (AMD EPYC).", "phonopy, phonon spectrum and thermal properties from given force constants (7 atoms): 2 s on 4 vCPUs (AMD EPYC).", "phonopy, phonon density of states from given force constants (7 atoms): 2 s on 4 vCPUs (AMD EPYC).", "phonopy, phonon dispersion from given force constants (7 atoms): 1 s on 4 vCPUs (AMD EPYC).", "Together these used 5.8 vCPU-hours."]}}